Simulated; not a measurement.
{"formula": "EuBi2O4Cl", "space_group": "P4/mmm", "property": "magnetic ordering temperature, exchange couplings and magnons", "method": {"name": "r²SCAN+U (U = 5.4 eV on Eu) linear response, with a classical Monte Carlo", "program": "The DFT code and UppASD 6.0.2", "known_error": "Our tests had too few crystals with such spins to give its error."}, "notes": ["These values belong to the calculated collinear order, which may well not be the real one, and another order would have others.", "The spins are turned slightly, with all the electrons free to relax, and the energy is mapped on E = −Σ J e·e over pairs of unit vectors, so a positive J favours parallel spins.", "The response is on a k-mesh of 64 points, with 172 empty bands and a smearing of 0.05 eV.", "The Curie–Weiss temperature is much rougher than an ordering temperature, and can have the wrong sign where couplings compete.", "With the same couplings, quantum spins S would have mean-field and Curie–Weiss temperatures (S + 1)/S times as large as these classical ones.", "The model leaves out the spins' dipolar energy, which matters where they order at a few kelvin.", "With a U the couplings and magnons may still be too strong. Classical spins order too low, which can hide that in the temperature.", "The values leave out spin–orbit coupling.", "The remaining notes are on the crystal's structure and ground state.", "r²SCAN puts Eu's filled 4f levels too high, which narrows the gap of a compound of divalent Eu or closes it, and its volume can be 5% too small. It also binds trivalent Eu too weakly, by about 0.6 eV for each Eu atom beyond its usual error, in our test against measurement.", "Beside the open 4f shell of trivalent Ce, Eu or Yb, the gap in r²SCAN usually opens at the 4f levels, and was 4 to 8 times too narrow in our tests on five oxides.", "r²SCAN can choose the wrong magnetic order, or give one to a crystal that really has none."], "caution": "Some of these results are doubtful; see the notes after them.", "values": {"neel_temperature_K": null}, "structure": {"cell": {"a": 3.891, "c": 9.032}, "sites": [["Eu", "1a", 0, 0, 0], ["Bi", "2h", 0.5, 0.5, 0.2794], ["O", "4i", 0, 0.5, 0.1583], ["Cl", "1b", 0, 0, 0.5]], "relaxed_in": "r²SCAN", "starting_structure": "a measured one from the Crystallography Open Database"}, "ground_state": {"method": "r²SCAN", "program": "dft", "energy_above_hull_meV_per_atom": 0, "magnetic_order": "antiferromagnetic"}, "notes_on_the_results": {"notes": ["None of the figures below is given as a value, since its Eu has the moment of the trivalent ion, whose real orbital moment cancels its spin, so that the real crystal may lack the model's spins on Eu.", "In this calculation it is an insulator. Its spins are Eu 6.00 μB, with what they induce around them.", "The chief couplings in meV, each with the first atom's number of such neighbours and how their spins lie: Eu–Eu −0.29 (2 at 3.89 Å, parallel), −0.13 (2 at 3.89 Å, opposed), −0.08 (4 at 5.50 Å, opposed).", "All of one atom's couplings add up to: Eu −0.01 meV. In such a sum each counts as positive where it favours this order. The model fades them out between 7 and 14 Å, and each sum is of the faded ones, though the chief couplings are given whole. Pairs that the crystal's symmetry relates have different couplings in this order, which no Heisenberg model on a rigid lattice would give. The couplings are therefore averaged, and then add up to: Eu +0.31 meV. In the model, parallel spins lie 0.73 meV per spin above this order, with the structure held.", "Cooled in UppASD, the model ends in another collinear order, 0.11 meV per spin below this order. That gain is 41.6% of the cooled state's energy. In that state the Eu–Eu pairs at 3.89 Å that are parallel in this order have a mean cosine of −1.00, and the Eu–Eu pairs at 5.50 Å that are opposed in this order have a mean cosine of +1.00. That is for the averaged couplings. With those that were calculated, a small turn lowers this order's energy markedly, so a canted state or another order may lie lower.", "In a classical Monte Carlo (UppASD) the cooled state orders at 0.61 K, against 2.1 K in mean field. That state isn't the collinear order that was calculated. Couplings from small turns may not hold so far from the calculated order, so they suggest only that turning some spins would lower it. In one direction its order has next to no stiffness, since its layers or chains are hardly coupled or since couplings cancel, and a lone layer or chain of such spins never quite orders. So the Monte Carlo's figure is only an estimate: the temperature at which the order spreads across the finite sample that was simulated, or across one of its layers. Whether and where the real crystal orders would depend on its anisotropy and on quantum fluctuations, which are left out. The Curie–Weiss temperature is −4.5 K.", "In our tests this response put near neighbours' couplings up to about 4 meV too far in favour of the order that it started from. With couplings as weak as these, that can decide whether the order is stable, and raise its temperature and its magnons' energies and speeds.", "The remaining notes are on the crystal's structure and ground state.", "Its Eu has a moment of about 6 μB, which marks it as trivalent, or nearly so. The real trivalent ion has no moment in its ground state, since its orbital moment, which is left out here, cancels its spin. r²SCAN also puts its one empty majority-spin 4f level at or just above the Fermi level, which closes any real gap or makes it far too narrow."]}, "run_times": {"this_property": ["r²SCAN+U single point (16 atoms, 60 k-points, spin-polarised, light settings): 15 s on 4 vCPUs (AMD EPYC).", "r²SCAN+U single point with exchange couplings (16 atoms, 64 k-points, spin-polarised): 2.3 min on 16 vCPUs (AMD EPYC).", "UppASD, classical Heisenberg Monte Carlo temperature scan with the model's ground state (2 spins and 78 couplings per cell, supercells of some thousands of spins): 59 s on 16 vCPUs (AMD EPYC).", "Together these used 53 vCPU-minutes."]}}